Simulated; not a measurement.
{"formula": "BaMo2TeO9", "space_group": "P2_1", "property": "second-order optical susceptibility", "method": {"name": "r²SCAN perturbation theory to third order, for the electrons at low frequency with the ions held", "program": "The DFT code, with our own scripts for the figures over directions", "known_error": "In our tests on 17 crystals with gaps over 1.5 eV in r²SCAN, a main entry was typically 15% from the one measured with infrared light and at worst 3 times it, in NaNO₂, and small entries were far rougher."}, "notes": ["The response has local fields but no excitons, and keeps r²SCAN's own gap, which is about 3.2 eV on its k-mesh, though a mesh can miss the band edges.", "d is half of χ⁽²⁾, in Voigt's notation with x, y and z along a, b and c. Symmetry, and Kleinman's at low frequency, gives the entries that aren't listed, and all change sign in the inverted crystal.", "A powder's d is Kurtz and Perry's root mean square over orientations, which ignores phase matching. The largest d is a size, without its sign.", "The values leave out spin–orbit coupling.", "The remaining notes are on the crystal's structure and ground state.", "In a wide-gap oxide of Ti, V, Nb, Ta, Mo or W, the gap in r²SCAN is typically 0 to 15% below the measured edge of absorption, by our tests."], "values": {"powder_d_pm_per_V": 3.28, "largest_d_with_pump_and_harmonic_polarised_alike_pm_per_V": 5.51, "light_polarised_for_that_d": "at θ = 53° from z and φ = 119° from x", "d_pm_per_V": {"d22": -3.75, "d23": -2.72, "d14": 1.88, "d16": -1.07}, "refractive_indices_for_light_polarised": {"at θ = 21° from z and φ = 180° from x": 2.008, "at θ = 69° from z and φ = 0° from x": 2.097, "along b": 2.14}, "miller_ratio_pm_per_V": 0.088}, "structure": {"cell": {"a": 5.566, "b": 7.488, "c": 8.852, "beta": 90.74}, "sites": [["Ba", "2a", 0.2221, 0, 0.4333], ["Mo", "2a", 0.2759, 0.5273, 0.2719], ["Mo", "2a", 0.2893, 0.7065, 0.8254], ["Te", "2a", 0.1168, 0.2682, 0.9227], ["O", "2a", 0.0029, 0.1492, 0.6947], ["O", "2a", 0.0393, 0.4864, 0.8312], ["O", "2a", 0.0484, 0.3492, 0.1289], ["O", "2a", 0.2103, 0.6868, 0.0578], ["O", "2a", 0.211, 0.7237, 0.6343], ["O", "2a", 0.2737, 0.3727, 0.4183], ["O", "2a", 0.4716, 0.9081, 0.8566], ["O", "2a", 0.4844, 0.0495, 0.171], ["O", "2a", 0.4823, 0.6845, 0.3363]], "relaxed_in": "r²SCAN", "starting_structure": "a measured one from the Crystallography Open Database"}, "ground_state": {"method": "r²SCAN", "program": "dft", "energy_above_hull_meV_per_atom": 4, "magnetic_order": "none"}, "notes_on_the_results": {"notes": ["Miller's ratio is the powder's d over the cube of the mean linear susceptibility. The run bounds its own numerical error at 0.01 pm/V in an entry of d."]}, "run_times": {"this_property": ["r²SCAN DFPT Raman tensors and χ⁽²⁾ with their ground state (26 atoms, 18 k-points, further k-points of its own for the field's response): 2.1 min on 16 vCPUs (Intel Xeon)."]}}